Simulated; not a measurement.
{"formula": "NiSO4", "space_group": "Cmcm", "property": "relaxed structure and ground state", "method": {"name": "vdW-DF3-opt2", "program": "VASP 6.6.1", "in_general": "The crystal is relaxed with density functional theory in VASP, a plane-wave PAW code, using vdW-DF3-opt2, a nonlocal van der Waals functional, with spin. DFT starts from a learned potential's guess (PET-MAD or PET-OMat) where that lies near the starting structure, and from the starting structure too where the guess goes far. A few collinear magnetic orders are tried wherever a moment survives, and the relaxation keeps the starting symmetry unless such an order lowers it. All this is at 0 K, for perfectly ordered crystals, without zero-point energy, spin–orbit coupling or a Hubbard U. VASP gives the energies, forces and stresses, and our own optimiser moves the atoms and the cell, with the stress corrected for the finite cutoff.", "caveats": ["This functional's exchange is a GGA's, which makes a magnetic insulator's gap far too narrow, or closes it. In our test rev-vdW-DF2 gave NiCl₂ 1.0 eV, where HSE06 gave 4.2."]}, "notes": ["This functional's exchange is a GGA's, which makes a magnetic insulator's gap far too narrow, or closes it. In our test rev-vdW-DF2 gave NiCl₂ 1.0 eV, where HSE06 gave 4.2."], "values": {"volume_Å3_per_atom": 10.58, "density_g_per_cm3": 4.05, "formation_energy_eV_per_atom": -1.217, "band_gap_eV": 1.06, "least_direct_gap_eV": 1.18, "magnetic_order": "antiferromagnetic", "net_spin_moment_μB_per_formula_unit": 0.0, "largest_atomic_spin_moment_μB": 1.56}, "structure": {"cell": {"a": 5.183, "b": 7.828, "c": 6.26}, "sites": [["Ni", "4a", 0, 0, 0], ["S", "4c", 0, 0.3531, 0.25], ["O", "8f", 0, 0.2531, 0.0516], ["O", "8g", 0.2367, 0.469, 0.25]], "relaxed_in": "vdW-DF3-opt2", "starting_structure": "a measured one from the Crystallography Open Database", "before_relaxation": {"space_group": "Cmcm", "cell": {"a": 5.155, "b": 7.842, "c": 6.338}, "sites": [["Ni", "4a", 0, 0, 0], ["S", "4c", 0, 0.36, 0.25], ["O", "8f", 0, 0.25, 0.05], ["O", "8g", 0.25, 0.48, 0.25]]}}, "measured": ["Measured at an unlisted temperature: a = 5.155 Å, b = 7.842 Å and c = 6.338 Å (Dimaras, Acta Crystallographica 10, 313, 1957; COD 2310561). The relaxed volume is 0.9% smaller. In the measured cell, the relaxed fractional coordinates put every atom within 0.11 Å of its measured place. One S atom's 4 nearest O in the measured crystal lie at a mean of 1.56 Å, and in the relaxed one the same atoms lie at a mean of 1.50 Å. Either the calculation or the measurement may be at fault, since published coordinates are often much less sure than the cell."], "notes_on_the_results": {"notes": ["Relaxed NiSO₄: space group Cmcm, 12 atoms in the primitive cell, 10.58 Å³ per atom, 4.05 g/cm³", "Neighbours: Ni has 6 O (2 at 2.01 and 4 at 2.09 Å) [NiO₆ octahedron, angles 82 to 98°]. S has 4 O (2 at 1.47 and 2 at 1.53 Å). O1 has 1 S at 1.47 Å and 1 Ni at 2.01 Å (S–O–Ni 131°). O2 has 1 S at 1.53 Å and 2 Ni at 2.09 Å. The shortest Ni–Ni distance is 3.13 Å.", "DFT ends in this structure both from the starting structure and from a learned potential's guess.", "Formation energy: −1.217 eV per atom, from ferromagnetic fcc Ni (space group Fm-3m), orthorhombic S₈ (space group Fddd) and O₂ molecules.", "Magnetism: antiferromagnetic, with no net moment. Spins are parallel out to 3.13 Å, and opposed in all of the Ni–Ni pairs at 4.69 Å and in none at 5.18 Å. The spins form alternating (010) layers, 3.9 Å apart. The moments within atomic spheres, whose radii are about 0.4 of each atom's shortest bond and so grow with it, are Ni ±1.56, O2 ±0.07 μB.", "This is the lowest state found from ten collinear starts. On the structure relaxed from parallel spins, rougher runs with fewer k-points give the states these energies in meV per Ni, by the share of Ni–Ni pairs that are opposed: this order (none at 3.13 Å and all at 4.70 Å), −41; all at 3.13 Å and none at 4.70 Å, −36; all at 3.13 Å and half at 4.70 Å, −33; none at 3.13 Å and half at 4.70 Å, −31; parallel, 0. With each relaxed and with the full k-points, this state lies 39 meV per Ni below parallel spins. The list leaves out further states, from −30 up.", "Band gap (vdW-DF3-opt2): 1.06 eV, indirect. The least direct gap is 1.18 eV. That is in the zone of the magnetic cell, which is twice as large as the crystal's primitive cell and folds its bands."]}, "run_times": {"this_calculation": ["VASP, vdW-DF3-opt2 single point, 12 runs (12 atoms): from 31 s (72 k-points, light settings) to 2.4 min (192 k-points, spin-polarised) on 16 vCPUs, summing to 15 min.", "VASP, vdW-DF3-opt2 single point, 8 runs (24 atoms, spin-polarised): from 76 s (36 k-points, light settings) to 3.9 min (72 k-points) on 32 vCPUs, summing to 18 min.", "The learned potential PET-OMat, finite-difference Hessian to precondition DFT's relaxation, 3 runs: from 10 s (24 atoms) to 11 s (12 atoms) on 4 vCPUs (AMD EPYC), summing to 32 s.", "VASP, vdW-DF3-opt2 relaxation, 2 runs (12 atoms, spin-polarised): 5.2 min (48 k-points, 5 steps) and 6.2 min (96 k-points, 4 steps) on 16 vCPUs (AMD EPYC).", "VASP, vdW-DF3-opt2 relaxation (24 atoms, 24 k-points, spin-polarised, 3 steps): 4.7 min on 32 vCPUs (AMD EPYC).", "VASP, vdW-DF3-opt2 single point with band energies (24 atoms, 72 k-points, bands at 125 k-points, spin-polarised): 14 min on 32 vCPUs (AMD EPYC).", "Together these used 27 vCPU-hours."]}}